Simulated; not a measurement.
{"formula": "AgHf2TeO8", "space_group": "Cmmm", "property": "band gap", "method": {"name": "HSE06, without phonons or spin–orbit coupling, but for the values that name the coupling", "program": "dft", "known_error": "We have no test on such magnets, and in our tests on 44 magnetic insulators of 3d metals HSE06 missed the measured gap by 0.7 eV on average."}, "notes": ["Whether the gap is direct is judged in the zone of the magnetic cell, which is twice as large as the crystal's primitive cell and folds its bands.", "That is with the moments along c, and is only an estimate, since a magnet's band edges may be other states in the two methods.", "The remaining notes are on the crystal's structure and ground state.", "r²SCAN can choose the wrong magnetic order, or give one to a crystal that really has none."], "values": {"band_gap_eV": 2.09, "gap_type": "indirect", "least_direct_gap_eV": 2.13, "band_gap_with_spin_orbit_eV": 2.09, "sizes_of_the_largest_moments_within_atomic_spheres_μB": {"Ag": 0.54, "O": 0.1}}, "structure": {"cell": {"a": 6.658, "b": 6.714, "c": 6.624}, "sites": [["Ag", "2a", 0, 0, 0], ["Hf", "4l", 0, 0.5, 0.2456], ["Te", "2d", 0, 0, 0.5], ["O", "4g", 0.3137, 0, 0], ["O", "4h", 0.292, 0, 0.5], ["O", "8n", 0, 0.1966, 0.2912]], "relaxed_in": "r²SCAN", "starting_structure": "a calculated one from the Alexandria database"}, "ground_state": {"method": "r²SCAN", "program": "dft", "energy_above_hull_meV_per_atom": 36, "band_gap_eV": 0.67, "band_gap_with_spin_orbit_eV": 0.67, "magnetic_order": "antiferromagnetic"}, "notes_on_the_results": {"notes": ["Spin–orbit coupling doesn't change the gap in r²SCAN on this structure, and so is taken not to change HSE06's."]}, "run_times": {"this_property": ["HSE06 single point with band energies (24 atoms, 30 k-points, bands at 9 k-points, spin-polarised): 2.0 min on 16 vCPUs (AMD EPYC)."]}}